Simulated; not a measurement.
{"formula": "MgPd2In2", "space_group": "P4/mbm", "property": "plasma frequency and Fermi velocity", "method": {"name": "r²SCAN", "program": "The DFT code and BoltzTraP2 26.3.1", "known_error": "In our tests on 28 metals, its plasma frequencies missed the measured ones by 13% in the median and were mostly too high, most of all in the magnets Fe and FeSn, at 1.7 and 2.6 times the measured."}, "notes": ["BoltzTraP2 interpolated the bands from 285 irreducible k-points. The sums over the Fermi surface are at 300 K, without spin–orbit coupling. The plasma frequency is Drude's, unscreened. All electrons are taken to have one mean free path λ, which isn't calculated. Correlations that make electrons heavier are left out."], "values": {"plasma_frequency_eV": 5.25, "rms_fermi_velocity_1e5_m_per_s": 10.2, "resistivity_times_mean_free_path_1e-16_ohm_m2": 18.9, "lowest_plasma_frequency_eV": 4.88, "highest_plasma_frequency_eV": 5.92, "resistivity_times_mean_free_path_along_best_axis_1e-16_ohm_m2": 14.2, "resistivity_times_mean_free_path_along_worst_axis_1e-16_ohm_m2": 22.7}, "structure": {"cell": {"a": 7.321, "c": 3.474}, "sites": [["Mg", "2a", 0, 0, 0], ["Pd", "4g", 0.1449, 0.6449, 0], ["In", "4h", 0.3455, 0.8455, 0.5]], "relaxed_in": "r²SCAN", "starting_structure": "a calculated one from the Alexandria database"}, "ground_state": {"method": "r²SCAN", "program": "dft", "energy_above_hull_meV_per_atom": 59, "magnetic_order": "none"}, "notes_on_the_results": {"notes": ["The plasma frequency is 4.88 eV in the ab plane and 5.92 along c, with a root mean square of 5.25. On their own k-mesh, these sums have 0.19 states per eV and atom at the Fermi level.", "The resistivity times λ is 22.7 × 10⁻¹⁶ Ω m² in the ab plane and 14.2 along c, with a harmonic mean of 18.9.", "The remaining notes are on the crystal's structure and ground state.", "The crystal lies 59 meV per atom above another structure of this formula, one from Alexandria in space group P-3m1."]}, "run_times": {"this_property": ["r²SCAN single point with band energies (10 atoms, 224 k-points, bands at 54 k-points): 13 s on 4 vCPUs (AMD EPYC).", "r²SCAN single point with band energies, 4 runs (10 atoms, 224 k-points): from 9 s (bands at 126 k-points) to 14 s (bands at 320 k-points) on 16 vCPUs (Intel Xeon), summing to 44 s.", "BoltzTraP2, band interpolation and Boltzmann transport, 3 runs (10 atoms, 6 bands): from 12 s (54 irreducible k-points) to 15 s (126 irreducible k-points) on 4 vCPUs (Intel Xeon), summing to 41 s.", "Together these used 15 vCPU-minutes."]}}